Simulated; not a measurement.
{"formula": "Li2GdHoF8", "space_group": "I-4", "property": "relaxed structure and formation energy", "method": {"name": "r²SCAN", "program": "our DFT code", "known_error": "On compounds of trivalent lanthanides with 4f in the core in our tests, it missed measured volumes by 1.5% and five formation enthalpies by 0.1 eV per atom on average. Its competing phases and elements may have used any of our builds. Put on one zero, their energies agreed within 0.13 meV per atom in nine of ten, but about one magnetic run in fifty ended in another state."}, "notes": ["A learned potential took the relaxation's first steps, and DFT finished it. No distortion of lower symmetry was looked for, except any that an order of spins or orbitals brings, so the crystal may be unstable against one.", "The hull is built from a list of measured and predicted phases of these elements, in the same method. Most of those were relaxed by a learned potential and then loosely by DFT, which in a few left the potential's cell as it was.", "A label such as Li1 counts that element's sites, in the structure's order.", "Our list of phases has no other structure of this formula, so none was compared.", "Ho is calculated as trivalent, with its 4f electrons held in the core, so their moment and levels are left out. Its PAW file is pslibrary's, regenerated with an added f projector that was set by agreement with VASP.", "Holding 4f in the core leaves false steps in formation energy from one lanthanide to the next. The energy above the hull mostly cancels these steps. A frozen 4f shell overstates the lanthanides' contraction. In our r²SCAN tests against measured cells, insulators' volumes were typically 2% too large with Pr or Nd and 1 to 2% too small with Dy to Tm, against 0.5% too large with Y, La or Lu.", "The gap in r²SCAN is usually too narrow, but the 4f levels that are left out, above all Pr's and Tb's, can really lie inside a wide gap, and make the real one narrower still.", "r²SCAN can choose the wrong magnetic order, or give one to a crystal that really has none."], "caution": "Some of these results are doubtful; see the notes after them.", "values": {"formation_energy_eV_per_atom": -4.046, "energy_above_hull_meV_per_atom": 2, "band_gap_eV": 6.57, "gap_is_direct": false, "least_direct_gap_eV": 6.94, "density_g_per_cm3": 5.62, "volume_Å3_per_atom": 12.02, "magnetic_order_without_the_4f_moments_of_Ho": "ferromagnetic", "kind_of_order_is_decided_in_this_method": false, "net_moment_without_the_4f_moments_of_Ho_μB_per_formula_unit": 7.0, "dimensions_of_bonding": 3, "is_polar": false, "nearest_neighbours_Å": {"Li–F": 1.89, "Ho–F": 2.23, "Gd–F": 2.29}, "neighbours": {"Li1": "4 F at 1.89 Å [LiF₄ tetrahedron, angles 103 to 124°]", "Li2": "4 F at 1.89 Å [LiF₄ tetrahedron, angles 102 to 127°]", "Gd": "8 F (4 at 2.29 and 4 at 2.34 Å) [GdF₈ triangular dodecahedron]", "Ho": "8 F (4 at 2.23 and 4 at 2.28 Å) [HoF₈ triangular dodecahedron]", "F1": "1 Li at 1.89 Å, 1 Ho at 2.28 Å and 1 Gd at 2.29 Å", "F2": "1 Li at 1.89 Å, 1 Ho at 2.23 Å and 1 Gd at 2.34 Å"}, "shortest_distances_of_other_pairs_Å": {"Li–Gd": 3.66, "Li–Ho": 3.66, "Li–Li": 3.74, "Gd–Ho": 3.74}, "lowest_mixture_of_other_formulas": [{"formula": "LiHoF4", "space_group": "I4_1/a", "share_of_atoms": 0.5, "formation_energy_eV_per_atom": -4.098, "structure_is_by_analogy": true}, {"formula": "GdF3", "space_group": "Pnma", "share_of_atoms": 0.333, "formation_energy_eV_per_atom": -4.412, "structure_is_by_analogy": true}, {"formula": "LiF", "space_group": "Fm-3m", "share_of_atoms": 0.167, "formation_energy_eV_per_atom": -3.171, "structure_is_from": "the Materials Project"}], "energy_above_that_mixture_meV_per_atom": 2}, "structure": {"cell": {"a": 5.171, "c": 10.79}, "sites": [["Li", "2a", 0, 0, 0], ["Li", "2c", 0, 0.5, 0.25], ["Gd", "2b", 0, 0, 0.5], ["Ho", "2d", 0, 0.5, 0.75], ["F", "8g", 0.1576, 0.2803, 0.9173], ["F", "8g", 0.1672, 0.7802, 0.3286]], "relaxed_in": "r²SCAN", "before_relaxation": {"source": "a calculated one from the Alexandria database", "space_group": "I-4", "cell": {"a": 5.257, "c": 10.897}, "sites": [["Li", "2a", 0, 0, 0], ["Li", "2c", 0, 0.5, 0.25], ["Gd", "2b", 0, 0, 0.5], ["Ho", "2d", 0, 0.5, 0.75], ["F", "8g", 0.1618, 0.2818, 0.917], ["F", "8g", 0.1701, 0.7814, 0.3295]]}}, "notes_on_the_results": {"notes": ["Through its 4 F, each Li shares corners with 4 Gd and 4 Ho. Through its 8 F, Gd shares edges with 4 Ho, and corners with 8 Li. Through its 8 F, Ho shares edges with 4 Gd, and corners with 8 Li.", "The formation energy is relative to bcc Li, ferromagnetic hcp Gd, hcp Ho (taken without spin, though weak 5d moments would lower that metal by about 20 meV per atom in r²SCAN with 4f frozen) and F₂ molecules.", "The magnetic order is undecided, since the lowest states are too close to rank with confidence.", "The band gap runs from the top of the valence bands at a point near k = (0.24, 0.29, 1) in the majority spin to the bottom of the conduction bands at a point near k = (0.25, 0.27, 0.01) in the other. The least direct gap within one spin lies at the zone-boundary point k = (0, 0, 1). Here k is in the reciprocal axes of the conventional cell."]}, "run_times": {"relaxation_and_ground_state": ["The learned potential PET-OMat, first guess at the structure, which DFT may not use (12 atoms): 7 s on 4 vCPUs (Intel Xeon).", "Our DFT code, r²SCAN single point, 5 runs (12 atoms, spin-polarised): from 13 s (75 k-points, light settings) to 55 s (245 k-points) on 4 vCPUs (Intel Xeon), summing to 2.5 min.", "Our DFT code, r²SCAN single point, 4 runs (24 atoms, spin-polarised): from 7 s (64 k-points, light settings) to 20 s (128 k-points) on 16 vCPUs, summing to 56 s.", "Our DFT code, r²SCAN relaxation (12 atoms, 75 k-points, spin-polarised, 6 steps): 6 s on 16 vCPUs (AMD EPYC).", "Our DFT code, r²SCAN single point with band energies, 2 runs (12 atoms, 256 k-points, spin-polarised): 8 s (bands at 82 k-points) and 17 s (bands at 31 k-points) on 16 vCPUs.", "Together these used 34 vCPU-minutes."]}}